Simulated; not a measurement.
{"formula": "Ba3V2O8", "space_group": "R-3m", "property": "an insulator's quasiparticle gap, with spin–orbit coupling", "method": {"name": "G₀W₀ with spin–orbit coupling, starting from the crystal as relaxed in r²SCAN", "program": "dft", "run_in": "G₀W₀ with spin–orbit coupling", "as_run": ["G₀W₀ from r²SCAN, by the DFT code, on the structure that r²SCAN relaxed in the DFT code, with the screening's full dependence on frequency and without phonons. Each band edge is then moved as spin–orbit coupling moves it in r²SCAN."], "by_quantity": ["band gap, least direct gap: G₀W₀ from r²SCAN, plus r²SCAN's shift by spin–orbit coupling"], "in_general": "One step of many-body perturbation theory corrects the band edges, usually r²SCAN's. With elements beyond Ni, each then moves as spin–orbit coupling moves it in r²SCAN. Excitons and phonons are left out. On 23 heavy-atom crystals it missed measured gaps by 0.2 eV on average and 0.9 at worst, mostly too wide. Beyond those, CsF's was 0.8 too narrow. Those tests extrapolated the basis, where this calculation takes the DFT code's correction for it, and their errors needn't hold where compact d or f levels form a band edge. The DFT code calculates the quasiparticle levels, and r²SCAN's with and without the coupling. Our own scripts extrapolate the first in k-points, apply the DFT code's correction for the incomplete basis, interpolate them onto the crystal's denser bands, and add the coupling's effect.", "caveats": ["No parameter was fitted to measurement, but r²SCAN is G₀W₀'s usual start here because it came nearest to measured gaps in tests, which may have included this crystal."]}, "notes": ["G₀W₀ from r²SCAN, by the DFT code, on the structure that r²SCAN relaxed in the DFT code, with the screening's full dependence on frequency and without phonons. Each band edge is then moved as spin–orbit coupling moves it in r²SCAN."], "caution": "Some of these results are doubtful; see the notes after them.", "values": {"band_gap_by_G₀W₀_plus_r²SCAN's_shift_by_spin–orbit_coupling_in_eV": 5.92, "least_direct_gap_by_G₀W₀_plus_r²SCAN's_shift_by_spin–orbit_coupling_in_eV": 6.12, "excess_of_the_least_direct_gap_over_the_band_gap_by_G₀W₀_plus_r²SCAN's_shift_by_spin–orbit_coupling_in_eV": 0.2}, "structure": {"cell": {"a": 5.79, "c": 21.344}, "sites": [["Ba", "3a", 0, 0, 0], ["Ba", "6c", 0, 0, 0.2051], ["V", "6c", 0, 0, 0.4072], ["O", "6c", 0, 0, 0.3276], ["O", "18h", 0.161, 0.839, 0.5657]], "relaxed_in": "r²SCAN", "starting_structure": "a measured one from the Crystallography Open Database"}, "notes_on_the_results": {"notes": ["Band gap in G₀W₀, with spin–orbit coupling: 5.92 eV, indirect, from the zone-boundary point k = (0, 0, 1.5) to the zone-boundary point k = (0.5, 0, 0.5). The least direct gap is 6.12 eV, at the zone-boundary point k = (0.5, 0, 0.5). Here k is in the reciprocal axes of the conventional cell. Without the coupling the band gap is 5.93 eV. The steps and the error that follow are of that gap.", "In r²SCAN, G₀W₀'s two edge states lie 4.19 eV apart. With bare exact exchange in place of r²SCAN's exchange and correlation they would lie 16.3 eV apart, so screening takes back 10.3 eV. The quasiparticles' weights Z are 0.75 at the top and 0.76 at the bottom.", "Convergence: 32 k-points, with the screening and the empty bands cut off at 100 eV, give an unconverged 6.26 eV between the final edge states. Extrapolating the mesh, from 16 and 32 points, changes that by 0.00 eV. The DFT code's own correction for the incomplete basis, taken from two further runs on that finer mesh, one without it and one with it and with the program's own choice of bands and screening cutoff, changes those states' separation by −0.32 eV. The numerical error is about ±0.25 eV, mostly from the basis. That error's share from the basis isn't measured for this crystal, but is taken as 40% of the correction, and at least 0.25 eV.", "The compact d levels of V converge very slowly with the basis in GW, so where they form a band edge, the gap rests on the DFT code's correction for that basis, and may be off by a few tenths of an eV. But its accuracy isn't established for V, where the error may be larger."], "on_the_method": {"caveats": ["The compact d levels of V converge very slowly with the basis in GW, so where they form a band edge, the gap rests on the DFT code's correction for that basis, and may be off by a few tenths of an eV. But its accuracy isn't established for V, where the error may be larger.", "The numerical error is about ±0.25 eV, mostly from the basis. That error's share from the basis isn't measured for this crystal, but is taken as 40% of the correction, and at least 0.25 eV."], "uncertainty_of_the_calculation": {"band gap": "0.25 eV"}}}, "run_times": {"this_calculation": ["G₀W₀@r²SCAN quasiparticle energies with their ground state, 2 runs (13 atoms, 521 bands, 100 eV screening cutoff): 19 s (16 k-points) and 32 s (32 k-points) on 4 vCPUs (AMD EPYC).", "G₀W₀@r²SCAN quasiparticle energies without the basis correction, with their ground state (13 atoms, 32 k-points, 521 bands, 100 eV screening cutoff): 44 s on 4 vCPUs (Intel Xeon).", "G₀W₀@r²SCAN quasiparticle energies with the basis correction, with their ground state (13 atoms, 32 k-points, 340 bands, 100 eV screening cutoff): 41 s on 4 vCPUs (Intel Xeon).", "r²SCAN single point with band energies (13 atoms, 4×4×4 k-mesh, bands at 4 k-points): 6 s on 4 vCPUs (AMD EPYC).", "r²SCAN+SOC single point with band energies (13 atoms, 4×4×4 k-mesh, with a search for the band edges over many further k-points): 6 s on 16 vCPUs (AMD EPYC).", "Together these used 11 vCPU-minutes."]}}